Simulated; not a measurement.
{"formula": "NaInBr4", "space_group": "P2_12_12_1", "property": "refractive index and optical absorption", "method": {"name": "r²SCAN+rVV10 by independent particles, moved to HSE06's gap, without excitons, local fields, phonons or spin–orbit coupling", "program": "dft", "known_error": "In our tests on 54 crystals with direct gaps over 1.2 eV, it missed the refractive index measured below the gap by 3% on average, while Abbe numbers were about a quarter too high, and absorption near the edge was often only half the measured."}, "notes": ["The onsets share the error of HSE06's gap. In our tests on 31 oxides and halides of Zn, Cd, Ga, In, Ge, Sn or Sb, HSE06's gap was nearly always narrower than the measured one, by 0.55 eV on average.", "The remaining notes are on the crystal's structure and ground state.", "The gap of a halide in r²SCAN+rVV10 is typically 25 to 35% too narrow, by our tests."], "caution": "Some of these results are doubtful; see the notes after them.", "values": {"refractive_index_at_long_wavelengths": 1.85, "electronic_permittivity": 3.41, "refractive_index_at_589_nm": 1.9, "refractive_index_at_589_nm_by_polarisation": {"along a": 1.91, "along b": 1.9, "along c": 1.88}, "birefringence_at_long_wavelengths": 0.028, "birefringence_at_589_nm": 0.032, "abbe_number": 23, "onset_of_direct_absorption_at_1_per_μm_eV": 3.95, "onset_above_band_gap_eV": 0.03, "onset_of_direct_absorption_at_10_per_μm_eV": 4.53, "direct_absorption_at_589_nm_per_μm": 0, "efficiency_of_an_ideal_solar_cell_0.5_μm_thick_by_direct_absorption_percent": 0.0}, "structure": {"cell": {"a": 6.72, "b": 10.336, "c": 10.827}, "sites": [["Na", "4a", 0.0565, 0.0328, 0.145], ["In", "4a", 0.0289, 0.7431, 0.7867], ["Br", "4a", 0.1478, 0.5491, 0.9069], ["Br", "4a", 0.1527, 0.7529, 0.2086], ["Br", "4a", 0.1772, 0.9458, 0.8835], ["Br", "4a", 0.1876, 0.7427, 0.576]], "relaxed_in": "r²SCAN+rVV10", "starting_structure": "a measured one from the Crystallography Open Database"}, "ground_state": {"method": "r²SCAN+rVV10", "program": "dft", "energy_above_hull_meV_per_atom": 35, "magnetic_order": "none"}, "notes_on_the_results": {"notes": ["Every transition is moved up by 0.70 eV, which makes the least direct gap 3.93 eV, as in HSE06. That is also its band gap, to within 0.02 eV.", "The transition across r²SCAN+rVV10's least direct gap, at Γ, is allowed: its Kane energy 2|p|²/m is 4.40 eV, as a mean over polarisations (4.4 along a, 4.7 along b and 4.2 along c). That is summed over the 3 transitions within about 0.03 eV of the lowest.", "The polarisations' onsets lie close together: their spread, from where one reaches 1 per μm to where all do, is 0.03 eV.", "Up to 11 eV, the mean ε₂, smoothed by 0.1 eV, has peaks of 2.4 at 5.2 eV and 5.2 at 8.3 eV.", "Spin–orbit coupling, which is left out, narrows the least direct gap by 0.14 eV, and may move the onsets by as much."]}, "run_times": {"this_property": ["HSE06 single point with band energies (24 atoms, 12 k-points, bands at 7 k-points): 69 s on 32 vCPUs (AMD EPYC).", "r²SCAN+rVV10 single point with independent-particle optics, 2 runs (24 atoms, 24 k-points): 78 s (1 k-point for the optics, 54 empty bands) and 19 min (131 empty bands, k·p interpolation between the k-points) on 4 vCPUs (AMD EPYC).", "Together these used 2.0 vCPU-hours."]}}